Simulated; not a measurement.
{"formula": "RbY(TeO3)2", "space_group": "Pnma", "property": "the band gap in LAK, TASK, mTASK or HLE17, semilocal stand-ins for a hybrid", "method": {"name": "a meta-GGA made for gaps, starting from the crystal as relaxed in r²SCAN", "program": "VASP 6.6.1", "settings": {"functional": "HLE17"}, "run_in": "HLE17", "in_general": "Each meta-GGA is self-consistent on the ground state's structure and magnetic order, without spin–orbit coupling. Against measured gaps, our mean signed errors for s–p semiconductors and for insulators over 4.5 eV were: TASK +0.1 and −0.5 eV, mTASK +0.4 and +0.5, LAK −0.2 and −2.4, HLE17 −0.3 and −1.7, and r²SCAN −0.6 and −2.5. All were low for oxides with empty d shells, and TASK averaged −0.7 in oxides and fluorides. VASP gives the levels, and our own scripts find the band edges. Any check in GPAW calls Libxc through a wrapper of our own for LAK and HLE17, and makes some of its PAW files afresh.", "caveats": ["HLE17's authors scaled its exchange and correlation empirically, partly to match semiconductors' measured band gaps, and this crystal may have been among those used."]}, "values": {"band_gap_in_HLE17_in_eV": 3.88, "excess_of_the_least_direct_gap_over_the_band_gap_in_HLE17_in_eV": 0}, "structure": {"cell": {"a": 13.821, "b": 6.062, "c": 8.679}, "sites": [["Rb", "4c", 0.1338, 0.25, 0.0045], ["Y", "4c", 0.4073, 0.25, 0.7875], ["Te", "4c", 0.1954, 0.25, 0.506], ["Te", "4c", 0.4232, 0.25, 0.2165], ["O", "4c", 0.3273, 0.25, 0.5571], ["O", "4c", 0.4778, 0.25, 0.0203], ["O", "8d", 0.0081, 0.5143, 0.8003], ["O", "8d", 0.1985, 0.0131, 0.3691]], "relaxed_in": "r²SCAN", "starting_structure": "a measured one from the Crystallography Open Database"}, "notes_on_the_results": {"notes": ["Band gap in HLE17, by VASP, on the structure that r²SCAN gave: 3.88 eV, direct, at Γ.", "Band gap in r²SCAN itself, by our DFT code in the ground state: 3.50 eV, direct, at Γ."]}, "run_times": {"this_calculation": ["VASP, HLE17 ground state and band-edge search (40 atoms, 12 k-points): 53 min on 16 vCPUs (Intel Xeon)."]}}